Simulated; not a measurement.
{"formula": "YbIn2S4", "space_group": "Cccm", "property": "orbital make-up of the electronic states", "method": {"name": "r²SCAN, with Löwdin's projections of the states", "program": "our DFT code", "known_error": "In our tests on 61 crystals, our DFT code and VASP agreed within 0.05 eV on a centre and 1 point on a share nine times in ten, but another choice of orbitals often changes a share by 10 to 60% of itself, and typically moves a centre by 0.1 eV, or by 0.3 for an early metal's d and 0.7 for a metal's p."}, "notes": ["Our DFT code projects the states on free atoms' orbitals, made orthogonal by Löwdin's method, and our own script averages over energy, so counts and shares are approximate.", "A shell's centre is the mean energy of the middle 80% of its filled states, over all its element's atoms, and its marks are the means around their 10% and 90% points. Its count includes its share of the bonds, so a formally empty shell has one too.", "Energies are from the valence-band top, and states are counted down to −12 eV, or −17 for Yb 5d, In 5s, In 5p and S 3p. A shell may have gaps between its marks, so its centre is a mean and needn't be a level. Weight in a distant band can pull a mark far out, and the centre too.", "The shares of the highest filled and the lowest empty state are means over any states that are degenerate with them. Those within 0.3 eV can differ, since a flatter band nearby can outweigh that state.", "The rest of the states lies in shells that aren't named, such as most elements' outer s, or in no orbital, as between the atoms. Most metals' empty p shells aren't projected on, so their neighbours' counts and shares take in part of that weight.", "The d shell of Yb is wide enough to take in part of the neighbours' states, so its weight in the filled states can be too high.", "These states are calculated without spin–orbit coupling, which would split In 5p and Yb 4f, and could mix or swap the make-up of the band edges.", "The remaining notes are on the crystal's structure and ground state.", "r²SCAN binds trivalent Yb too weakly, by about 0.6 eV for each Yb atom beyond its usual error, and divalent YbCl₂ by 0.4, in our tests against measurement.", "r²SCAN puts ytterbium's filled 4f states too high, so the real gap may be much wider than r²SCAN's."], "values": {"filled_shells": {"Yb 5d": {"electrons_per_atom": 1.4, "centre_eV": null, "lower_mark_eV": null, "upper_mark_eV": -3.2}, "Yb 4f": {"electrons_per_atom": 13.9, "centre_eV": -0.05, "lower_mark_eV": -0.1, "upper_mark_eV": 0.0}, "In 5s": {"electrons_per_atom": 0.9, "centre_eV": -7.78, "lower_mark_eV": -14.7, "upper_mark_eV": -4.4}, "In 5p": {"electrons_per_atom": 1.5, "centre_eV": null, "lower_mark_eV": null, "upper_mark_eV": -3.6}, "S 3p": {"electrons_per_atom": 4.7, "centre_eV": -4.3, "lower_mark_eV": -6.8, "upper_mark_eV": -3.0}}, "shares_within_0.3_eV_of_the_valence_band_top_percent": {"Yb 4f": 98, "S 3p": 1}, "shares_within_0.3_eV_of_the_conduction_band_bottom_percent": {"In 5s": 40, "S 3p": 25, "Yb 4f": 13, "Yb 5d": 6, "In 5p": 6, "the rest": 11}, "shares_of_the_highest_filled_state_percent": {"Yb 4f": 98, "S 3p": 2}, "shares_of_the_lowest_empty_state_percent": {"In 5s": 33, "S 3p": 25, "In 5p": 2, "the rest": 39}}, "structure": {"cell": {"a": 6.573, "b": 10.042, "c": 10.129}, "sites": [["Yb", "4a", 0, 0, 0.25], ["In", "8l", 0.0043, 0.2844, 0], ["S", "8k", 0.25, 0.25, 0.1848], ["S", "8l", 0.2092, 0.9322, 0]], "relaxed_in": "r²SCAN", "starting_structure": "a calculated one from the Materials Project"}, "ground_state": {"method": "r²SCAN", "program": "our DFT code", "energy_above_hull_meV_per_atom": 66, "magnetic_order": "none"}, "notes_on_the_results": {"notes": ["Part of Yb 5d lies far down, among the s bands, which pull its lower mark down to −14.5 eV, and can pull its centre too, which comes out at −7.23 eV, so neither is given as a value.", "Part of In 5p lies far down, among the s bands, which pull its lower mark down to −14.6 eV, and can pull its centre too, which comes out at −7.79 eV, so neither is given as a value."]}, "run_times": {"this_property": ["Our DFT code, r²SCAN single point with density of states (14 atoms, 196 k-points, 600-point k-mesh for the density of states): 46 s on 16 vCPUs (AMD EPYC)."]}}